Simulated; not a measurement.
{"property": "core-level binding energies and their shifts (XPS)", "surface": "bare Pt(111)", "species": "What this step leaves on the surface.", "step": "Dissociative adsorption, on bare Pt(111): N₂H₄ dissociates at a bond to H", "equation": "N₂H₄ → NHNH₂* + H*", "notation": "A star marks what is bound to the surface.", "molecules": ["N₂H₄, hydrazine"], "structure_from": "r²SCAN+rVV10 in our DFT code relaxed it, after a search with a learned potential. In that functional the step's energy is -1.71 eV, where a negative one is downhill. That doesn't show that the step occurs, and the product may have lower forms.", "series": ["Core levels after a step on several surfaces: N₂H₄ dissociates at a bond to H, changing the surface", "Core levels after a step on bare Pt(111): HY dissociates at a bond to H, changing the molecule HY"], "slab": "The slab was cut from the bulk crystal, with 4 atomic layers. The lowest 2 are held at the bulk's places. Here its cell has 64 Pt, 2 N and 4 H in all, on 1.07 nm², which makes 0.94 of the added species per nm².", "definition": "A binding energy is the energy that takes one electron out of that atom's core shell, with the other electrons relaxed and the nuclei held, as in the main line of an X-ray photoelectron spectrum (XPS). It counts from the Fermi level. For a shift from a gas, the clean face's work function is added. A shift is this line less the other, so that a positive one is a higher binding energy. Its initial-state part is the change in the depth of the shell's Kohn–Sham level without a hole, and its final-state part is the rest, which is negative where the hole is better screened. Satellites, multiplets and vibrations are left out.", "method": "Plane-wave PAW DFT in VASP 6.6.1, in r²SCAN, RPBE and PBEsol, all on that one structure, with a cutoff of 450 eV, real-space projectors, Gaussian smearing of 0.15 eV, a Γ-centred 3×3 mesh, and the Coulomb kernel cut off across the vacuum. The PAW files are Pt, N_GW and H. Each energy is the difference of two self-consistent total energies, with and without the hole (ΔSCF). The hole is spherical and has no spin, and the rest of the core is frozen. The runs have no spin. The electron goes to the Fermi level. Our own classical correction, for a charge and its mirror image with the calculated dipole, takes out the repulsion of the hole's periodic images. Charges are Bader's, from critic2, and count the hole's own. They're only a rough guide to a shift, since a hole makes its atom's basin swell, and the border between two atoms of one element moves easily. So a species' gain of Bader electrons overstates what the hole draws from the slab, most of all where its atom is bonded to the surface. A bond here is a distance within about 0.4 Å of the sum of two covalent radii.", "scale": "The calculation gives only differences, so each functional is made to match one measured line of each element, which no shift depends on: N 1s at 405.52 eV in NH3 gas (as given by Jana and Herbert, 2023); Pt 4f7/2 at 71.07 eV from the Fermi level in platinum (as given by NIST Technical Note 1289).", "known_errors": "Our lab check was on faces of metals, clean and with atoms or small molecules. r²SCAN missed 19 measured shifts of the substrate's own top atoms by 0.07 eV on average, or 20% of their mean size (RPBE by 0.06 eV and PBEsol by 0.06 eV), and by 0.1 at most, and had the right sign in 15 of the 15 of 0.2 eV or more. It missed 34 binding energies by 0.20 eV on average, or 0.05% (RPBE by 0.26 eV and PBEsol by 0.27 eV), and by 0.7 at most. In a change of those from one species or surface to another it missed by 0.29 eV, or 23% of the changes' mean size. That met our own marks. On the molecules by which we chose the PAW files, r²SCAN's shifts differed on average from those of all-electron PySCF, whose whole core relaxes, by 0.04 eV for N (1%; 8 molecules; 0.02 eV in the final-state part alone) and 0.03 eV for Pt (2%; 3 molecules; 0.05 eV in the final-state part alone). In tests on Al, Cu or Ru, a line moved by 0.02 eV on average and 0.07 at most with the holes twice as far apart, at the same coverage (6 holes, in PBEsol); by 0.01 eV on average and 0.02 at most with a finer k-mesh (6 holes, in PBEsol); by 0.04 eV on average and 0.14 at most with a cutoff of 600 eV and exact projectors (6 holes, in r²SCAN). At the top of a tall species the holes' distance moved one by 0.11 eV. No thicker slab of a metal was tested. No shift of a surface species from a free molecule was checked against measurements, and such a one also has the error of the face's vacuum level. The lines are for this coverage, and include the field of the species in the other cells. In three PBEsol tests outside metals, a quarter of the coverage moved a line by 0.14 to 0.37 eV, or 14 to 27% of the species' change to the vacuum level. A line also depends on its structure: bonds 0.02 Å shorter moved one molecule's Hf 4f by 0.22 eV.", "doubts_on_the_structure": ["The program warned of the electronic state or energy of the lowest product (unconfirmed nonmagnetic state)."], "substrate": {"about": "Its own lines are of a hole in a supercell of 64 atoms of the bulk crystal, at the slab's calculated lattice. The scales' crystals have lattices of their own, so even a pure metal's line can differ a little from the one that sets its scale.", "binding_energy_eV": {"Pt 4f7/2": {"r²SCAN": 71.06, "RPBE": 71.06, "PBEsol": 71.06}}, "clean_face's_work_function_eV": {"r²SCAN": 5.79, "RPBE": 5.53, "PBEsol": 5.84}, "work_function_with_the_species_in_r²SCAN_eV": 4.53}, "lines": [{"line": "N 1s", "atom": "N1", "which_is": "N in H3N2, bonded to H and N, and to 2 Pt of the surface", "atoms_like_it_with_itself": 1, "bond_lengths_ang": {"H": [1.02], "N": [1.44], "surface Pt": [2.08, 2.08]}, "height_over_the_clean_face's_outermost_heavy_atom_ang": 1.5, "binding_energy_eV": {"r²SCAN": 399.51, "RPBE": 399.56, "PBEsol": 399.68}, "shifts": [{"from": "free N2H4's N bonded to 2 H and N", "eV": {"r²SCAN": -0.66, "RPBE": -0.84, "PBEsol": -0.48}, "initial-state_part_in_r²SCAN_eV": 3.92, "final-state_part_in_r²SCAN_eV": -4.58}], "in_r²SCAN": {"bader_charge_without_and_with_the_hole_e": [-0.65, -0.79], "species'_gain_of_bader_electrons_with_the_hole": 0.75, "correction_for_the_hole's_images_already_included_eV": -0.01}}, {"line": "N 1s", "atom": "N2", "which_is": "N in H3N2, bonded to 2 H and N, and to Pt of the surface", "atoms_like_it_with_itself": 1, "bond_lengths_ang": {"H": [1.02, 1.02], "N": [1.44], "surface Pt": [2.11]}, "height_over_the_clean_face's_outermost_heavy_atom_ang": 1.9, "binding_energy_eV": {"r²SCAN": 400.65, "RPBE": 400.67, "PBEsol": 400.69}, "shifts": [{"from": "free N2H4's N bonded to 2 H and N", "eV": {"r²SCAN": 0.48, "RPBE": 0.27, "PBEsol": 0.53}, "initial-state_part_in_r²SCAN_eV": 4.29, "final-state_part_in_r²SCAN_eV": -3.81}], "in_r²SCAN": {"bader_charge_without_and_with_the_hole_e": [-0.76, -0.93], "species'_gain_of_bader_electrons_with_the_hole": 0.65, "correction_for_the_hole's_images_already_included_eV": -0.01}}, {"line": "Pt 4f7/2", "atom": "Pt3", "which_is": "surface Pt bonded to 9 Pt, and to N of the species", "atoms_like_it_with_itself": 3, "bond_lengths_ang": {"Pt": "2.64 to 3.06", "species N": [2.11]}, "height_over_the_clean_face's_outermost_heavy_atom_ang": 0.0, "binding_energy_eV": {"r²SCAN": 71.37, "RPBE": 71.31, "PBEsol": 71.3}, "shifts": [{"from": "the substrate's own line", "eV": {"r²SCAN": 0.31, "RPBE": 0.25, "PBEsol": 0.24}, "initial-state_part_in_r²SCAN_eV": 0.14, "final-state_part_in_r²SCAN_eV": 0.17}], "in_r²SCAN": {"bader_charge_without_and_with_the_hole_e": [0.11, 0.13], "correction_for_the_hole's_images_already_included_eV": 0.0}}, {"line": "Pt 4f7/2", "atom": "Pt4", "which_is": "surface Pt bonded to H and 9 Pt", "atoms_like_it_with_itself": 3, "bond_lengths_ang": {"H": [1.87], "Pt": "2.67 to 2.89"}, "height_over_the_clean_face's_outermost_heavy_atom_ang": 0.1, "binding_energy_eV": {"r²SCAN": 70.88, "RPBE": 70.86, "PBEsol": 70.85}, "shifts": [{"from": "the substrate's own line", "eV": {"r²SCAN": -0.18, "RPBE": -0.2, "PBEsol": -0.22}, "initial-state_part_in_r²SCAN_eV": -0.36, "final-state_part_in_r²SCAN_eV": 0.18}], "in_r²SCAN": {"bader_charge_without_and_with_the_hole_e": [-0.03, 0.03], "correction_for_the_hole's_images_already_included_eV": 0.0}}], "agreement_of_the_functionals": {"shifts_whose_sign_they_agree_on": 4, "shifts_whose_sign_they_disagree_on": 0, "their_mean_span": "0.18 eV, or 44% of the shifts' mean size"}, "clean_face's_top_atoms'_binding_energies_in_r²SCAN_eV": ["Pt bonded to 9 Pt, 0.0 Å deep: 70.72", "Pt bonded to 12 Pt, 2.3 Å deep: 71.01"], "structure": {"about": "In Å, with z along the outward normal. The atoms with lines are numbered, and the rest of the species and the slab's nearest atoms follow.", "cell_ang": [[11.102, 0.0, 0.0], [-5.551, 9.615, 0.0], [0.0, 0.0, 20.0]], "atoms": ["N1 0.00 0.00 0.00", "N2 -1.20 0.70 0.39", "Pt3 -2.01 1.17 -1.50", "Pt4 -7.34 1.02 -1.44", "H 0.54 -0.30 0.81", "H -1.82 0.08 0.91", "H -0.97 1.54 0.92", "H -7.39 2.69 -0.58", "Pt -0.40 -1.43 -1.45", "Pt 1.02 1.06 -1.46", "Pt -3.21 1.86 -3.75", "Pt -4.67 1.06 -1.49", "Pt -3.27 3.54 -1.48", "Pt -5.99 -1.35 -1.49", "Pt -8.71 -1.38 -1.54", "Pt -0.46 3.50 -1.53", "Pt -7.38 -0.51 -3.79", "Pt -3.25 -1.34 -1.53", "Pt -6.02 1.89 -3.78", "Pt -0.45 1.87 -3.77", "Pt -8.82 1.86 -3.70", "Pt -5.99 3.50 -1.43", "Pt -1.84 -0.53 -3.77", "Pt -8.81 3.52 -1.44"]}, "run_times": ["the ground state of a slab in VASP, in PBEsol and then RPBE and then r²SCAN (70 atoms): 1,300 s on 16 vCPUs (AMD EPYC).", "a core hole of a slab in VASP, in PBEsol and then RPBE and then r²SCAN, 4 runs (70 atoms): 1,313 to 2,294 s each on 16 vCPUs (AMD EPYC, Intel Xeon)."]}